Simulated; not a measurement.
{"formula": "C22H24O4S2", "space_group": "P-1", "property": "electric field gradients and quadrupole couplings", "method": {"name": "r²SCAN+rVV10", "program": "dft", "known_error": "In our tests on 74 crystals, 83 quadrupole couplings of various elements lay typically 10% from the measured ones, and within 25% four times in five, though small ones can be far off."}, "notes": ["The gradients are for atoms at rest. Vzz is the tensor's principal value of largest size. A coupling is the size of eQVzz/h, for the isotope's tabulated quadrupole moment Q (Stone, IAEA, INDC(NDS)-0833, 2021). A site's number counts its element's sites in the structure's order.", "Our tests had no ²H. Where water or a CH₃, NH₃ or NH₄ group turns, a measured coupling is an average, and can be far smaller.", "The remaining notes are on the crystal's structure and ground state.", "In a crystal of molecules, the gap in r²SCAN+rVV10 was typically 35 to 45% narrower than by G₀W₀ in our tests."], "caution": "Some of these results are doubtful; see the notes after them.", "structure": {"cell": {"a": 7.557, "b": 7.944, "c": 9.429, "alpha": 87.23, "beta": 89.52, "gamma": 61.81}, "sites": [["C", "2i", 0.005, 0.1878, 0.1424], ["C", "2i", 0.0237, 0.8528, 0.7164], ["C", "2i", 0.122, 0.1115, 0.3856], ["C", "2i", 0.1618, 0.7628, 0.9598], ["C", "2i", 0.1835, 0.1887, 0.1042], ["C", "2i", 0.2159, 0.3529, 0.703], ["C", "2i", 0.2802, 0.6688, 0.194], ["C", "2i", 0.3009, 0.113, 0.3488], ["C", "2i", 0.3297, 0.1523, 0.2066], ["C", "2i", 0.4547, 0.0813, 0.4584], ["C", "2i", 0.4896, 0.2493, 0.4772], ["H", "2i", 0.0958, 0.0867, 0.4961], ["H", "2i", 0.0685, 0.4589, 0.737], ["H", "2i", 0.1636, 0.8512, 0.6881], ["H", "2i", 0.2099, 0.2214, 0.6833], ["H", "2i", 0.2072, 0.2187, -0.0055], ["H", "2i", 0.2202, 0.6464, 0.2942], ["H", "2i", 0.32, 0.7835, 0.2], ["H", "2i", 0.3274, 0.325, 0.7862], ["H", "2i", 0.4109, 0.538, 0.1639], ["H", "2i", 0.3828, 0.7846, 0.4532], ["H", "2i", 0.4671, 0.1546, 0.1757], ["H", "2i", 0.4846, 0.6945, 0.6245], ["O", "2i", 0.1201, 0.7231, 0.0915], ["O", "2i", 0.3216, 0.7557, 0.9283], ["S", "2i", 0.267, 0.4533, 0.5423]], "relaxed_in": "r²SCAN+rVV10", "starting_structure": "a measured one from the Crystallography Open Database"}, "values": {"sites": {"C1": {"Vzz_1e21_V_per_m2": 2.02, "asymmetry": 0.77}, "C2": {"Vzz_1e21_V_per_m2": 3.32, "asymmetry": 0.09}, "C3": {"Vzz_1e21_V_per_m2": 2.67, "asymmetry": 0.2}, "C4": {"Vzz_1e21_V_per_m2": -3.35, "asymmetry": 0.93}, "C5": {"Vzz_1e21_V_per_m2": 3.39, "asymmetry": 0.11}, "C6": {"Vzz_1e21_V_per_m2": 2.38, "asymmetry": 0.06}, "C7": {"Vzz_1e21_V_per_m2": 4.99, "asymmetry": 0.04}, "C8": {"Vzz_1e21_V_per_m2": 3.03, "asymmetry": 0.3}, "C9": {"Vzz_1e21_V_per_m2": 3.04, "asymmetry": 0.14}, "C10": {"Vzz_1e21_V_per_m2": 2.03, "asymmetry": 0.62}, "C11": {"Vzz_1e21_V_per_m2": 2.21, "asymmetry": 0.46}, "H1": {"Vzz_1e21_V_per_m2": 2.89, "asymmetry": 0.06, "isotope": "2H", "quadrupole_coupling_size_MHz": 0.199, "highest_NQR_line_MHz": 0.153}, "H2": {"Vzz_1e21_V_per_m2": 2.8, "asymmetry": 0.03, "isotope": "2H", "quadrupole_coupling_size_MHz": 0.194, "highest_NQR_line_MHz": 0.147}, "H3": {"Vzz_1e21_V_per_m2": 2.9, "asymmetry": 0.05, "isotope": "2H", "quadrupole_coupling_size_MHz": 0.201, "highest_NQR_line_MHz": 0.153}, "H4": {"Vzz_1e21_V_per_m2": 2.8, "asymmetry": 0.03, "isotope": "2H", "quadrupole_coupling_size_MHz": 0.194, "highest_NQR_line_MHz": 0.147}, "H5": {"Vzz_1e21_V_per_m2": 2.89, "asymmetry": 0.05, "isotope": "2H", "quadrupole_coupling_size_MHz": 0.2, "highest_NQR_line_MHz": 0.152}, "H6": {"Vzz_1e21_V_per_m2": 2.75, "asymmetry": 0.09, "isotope": "2H", "quadrupole_coupling_size_MHz": 0.19, "highest_NQR_line_MHz": 0.147}, "H7": {"Vzz_1e21_V_per_m2": 2.73, "asymmetry": 0.1, "isotope": "2H", "quadrupole_coupling_size_MHz": 0.189, "highest_NQR_line_MHz": 0.146}, "H8": {"Vzz_1e21_V_per_m2": 2.79, "asymmetry": 0.03, "isotope": "2H", "quadrupole_coupling_size_MHz": 0.193, "highest_NQR_line_MHz": 0.146}, "H9": {"Vzz_1e21_V_per_m2": 2.66, "asymmetry": 0.09, "isotope": "2H", "quadrupole_coupling_size_MHz": 0.184, "highest_NQR_line_MHz": 0.142}, "H10": {"Vzz_1e21_V_per_m2": 2.79, "asymmetry": 0.03, "isotope": "2H", "quadrupole_coupling_size_MHz": 0.193, "highest_NQR_line_MHz": 0.146}, "H11": {"Vzz_1e21_V_per_m2": 2.74, "asymmetry": 0.07, "isotope": "2H", "quadrupole_coupling_size_MHz": 0.189, "highest_NQR_line_MHz": 0.145}, "H12": {"Vzz_1e21_V_per_m2": 2.71, "asymmetry": 0.03, "isotope": "2H", "quadrupole_coupling_size_MHz": 0.187, "highest_NQR_line_MHz": 0.142}, "O1": {"Vzz_1e21_V_per_m2": 15.5, "asymmetry": 0.37, "Vzz_axis": "at 35° to its shortest bond (to C)", "isotope": "17O", "quadrupole_coupling_size_MHz": 9.61, "highest_NQR_line_MHz": 2.81}, "O2": {"Vzz_1e21_V_per_m2": -14.7, "asymmetry": 0.05, "Vzz_axis": "at 89° to its shortest bond (to C)", "isotope": "17O", "quadrupole_coupling_size_MHz": 9.11, "highest_NQR_line_MHz": 2.73}, "S": {"Vzz_1e21_V_per_m2": -27.2, "asymmetry": 0.61, "isotope": "33S", "quadrupole_coupling_size_MHz": 45.6, "highest_NQR_line_MHz": 24.2}}}, "ground_state": {"method": "r²SCAN+rVV10", "program": "dft", "energy_above_hull_meV_per_atom": 168, "magnetic_order": "none"}, "notes_on_the_results": {"notes": ["By Löwdin's projections, O1's p orbital along the axis of Vzz holds 1.27 electrons, and the two across it 1.71 each on average; O2's p orbital along the axis of Vzz holds 1.82 electrons, and the two across it 1.48 each on average. These counts move charge from anions to cations, so they compare only between sites with like neighbours, and to about 0.03 electron. In our tests such counts followed large changes of a gradient, but not always those of about 10%.", "Where the asymmetry is near 1, Vzz's sign and axis say little.", "The remaining notes are on the crystal's structure and ground state.", "Its volume ends 5% smaller than in the measured structure from which it began. The calculation leaves out thermal and zero-point expansion."]}, "run_times": {"this_property": ["r²SCAN+rVV10 single point with electric field gradients (52 atoms, 80 k-points): 13 s on 16 vCPUs (AMD EPYC).", "r²SCAN+rVV10 single point (52 atoms, 80 k-points): 39 s on 16 vCPUs (Intel Xeon).", "Together these used 14 vCPU-minutes."]}}